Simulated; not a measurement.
{"formula": "Sc3PdZn2", "space_group": "P-3m1", "property": "electric field gradients and quadrupole couplings", "method": {"name": "r²SCAN", "program": "our DFT code", "known_error": "In our tests on 74 crystals, 83 quadrupole couplings of various elements lay typically 10% from the measured ones, and within 25% four times in five, though small ones can be far off."}, "notes": ["The gradients are for atoms at rest. Vzz is the tensor's principal value of largest size. A coupling is the size of eQVzz/h, for the isotope's tabulated quadrupole moment Q (Stone, IAEA, INDC(NDS)-0833, 2021). A site's number counts its element's sites in the structure's order.", "The gradient at Pd is what is left of large parts that cancel. In our repeats of gradients over 0.3 × 10²¹ V/m² that passed our other checks, our DFT code's and VASP's sizes differed by over a quarter at 3 of 36 sites of Pd and 12 of 55 of Pt."], "caution": "Some of these results are doubtful; see the notes after them.", "structure": {"cell": {"a": 4.69, "c": 5.749}, "sites": [["Sc", "1a", 0, 0, 0], ["Sc", "2d", "1/3", "2/3", 0.3378], ["Pd", "1b", 0, 0, 0.5], ["Zn", "2d", "1/3", "2/3", 0.8422]], "relaxed_in": "r²SCAN", "starting_structure": "a calculated one from the Alexandria database"}, "values": {"sites": {"Sc1": {"Vzz_1e21_V_per_m2": -0.81, "asymmetry": 0.0, "Vzz_axis": "along c (towards a neighbouring Pd)", "isotope": "45Sc", "quadrupole_coupling_size_MHz": 4.33, "highest_NQR_line_MHz": 0.928}, "Sc2": {"Vzz_1e21_V_per_m2": 0.42, "asymmetry": 0.0, "Vzz_axis": "along c (towards a neighbouring Zn)", "isotope": "45Sc", "quadrupole_coupling_size_MHz": 2.24, "highest_NQR_line_MHz": 0.48}, "Pd": {"Vzz_1e21_V_per_m2": -0.09, "asymmetry": 0.0, "isotope": "105Pd", "quadrupole_coupling_size_MHz": 1.48, "highest_NQR_line_MHz": 0.443}, "Zn": {"Vzz_1e21_V_per_m2": -0.09, "asymmetry": 0.0, "isotope": "67Zn", "quadrupole_coupling_size_MHz": 0.279, "highest_NQR_line_MHz": 0.084}}}, "ground_state": {"method": "r²SCAN", "program": "our DFT code", "energy_above_hull_meV_per_atom": 6, "magnetic_order": "none"}, "notes_on_the_results": {"notes": ["At Pd and Zn, a coarser mesh of k-points may change the gradient by up to a quarter, or by 0.04 × 10²¹ V/m² where it is small."]}, "run_times": {"this_property": ["Our DFT code, r²SCAN single point with electric field gradients (6 atoms, 3,888 k-points): 15 s on 16 vCPUs (AMD EPYC).", "Our DFT code, r²SCAN single point with electric field gradients (6 atoms, 2,112 k-points): 25 s on 4 vCPUs (AMD EPYC).", "Together these used 5.7 vCPU-minutes."]}}